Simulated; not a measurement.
{"formula": "BaCa6O(PO4)4", "space_group": "R-3m", "property": "large polarons", "method": {"name": "r²SCAN, by Fröhlich's model and Feynman's solution of it, from the band masses, the Born charges and the vibrations at Γ", "program": "dft", "known_error": "In our tests on six simple semiconductors and halides, the electrons' coupling lay within 20% of the value that follows from measurements in five (listed by Devreese, arXiv:cond-mat/0004497) and was half of it in CuCl (whose measured phonon we took from memory), and holes, edges of d or f bands and compounds of Pb, Bi or Po weren't tested."}, "notes": ["Masses are in electron masses, at the polar phonons' energy from each band edge, and α is the Fröhlich coupling. The model leaves out short-range forces, which can trap a carrier whatever its α.", "Here k is in the reciprocal vectors of the cell that is given.", "The remaining notes are on the crystal's structure and ground state.", "A measured crystal that otherwise matches it is reported with a distortion to a lower symmetry, which the calculated one lacks.", "The gap in r²SCAN is typically 20 to 30% too narrow, by our tests."], "values": {"electron_frohlich_coupling": 3.43, "electron_polaron_binding_meV": 191, "electron_polaron_mass_m_e": 1.3, "hole_frohlich_coupling": null, "hole_polaron_binding_meV": null, "hole_polaron_mass_m_e": null, "mean_longitudinal_polar_phonon_meV": 53}, "structure": {"cell": {"a": 7.095, "c": 25.053}, "sites": [["Ba", "3a", 0, 0, 0], ["Ca", "18h", 0.1553, 0.8447, 0.4361], ["P", "6c", 0, 0, 0.1334], ["P", "6c", 0, 0, 0.317], ["O", "3b", 0, 0, 0.5], ["O", "6c", 0, 0, 0.1951], ["O", "6c", 0, 0, 0.3792], ["O", "18h", 0.1173, 0.8827, 0.7048], ["O", "18h", 0.1187, 0.8813, 0.1146]], "relaxed_in": "r²SCAN", "starting_structure": "a calculated one from the Open Quantum Materials Database"}, "ground_state": {"method": "r²SCAN", "program": "dft", "energy_above_hull_meV_per_atom": 0, "magnetic_order": "none"}, "notes_on_the_results": {"notes": ["ε∞ is 2.90 and ε₀ is 11.3, and 1/ε∞ − 1/ε₀, as a mean over directions, is 0.256. The longitudinal polar modes that screen most lie between 26 and 140 meV. One mean stands for them only roughly.", "Electrons, at Γ: the conductivity mass is 0.63, and α uses ⟨√m⟩² = 0.63. Summed over the polar modes, α is 3.43, and with a mean phonon of 53 meV the length √(ħ/2mω) is 10.7 Å. The polaron is bound by 191 meV, and its mass is 1.3.", "Holes, at the zone-boundary point k = (0, 0.5, 1): their bands are flat in some direction, so they have no mass, and the model doesn't apply."]}, "run_times": {"this_property": ["r²SCAN DFPT Γ-point phonons, permittivity and Born charges with their ground state (28 atoms, 25 k-points, further k-points of its own for the field's response): 39 s on 16 vCPUs (AMD EPYC).", "r²SCAN single point with band energies, 2 runs (28 atoms, 25 k-points): 22 s (bands at 56 k-points) and 29 s (bands at 98 k-points) on 16 vCPUs (Intel Xeon).", "Together these used 24 vCPU-minutes."]}}